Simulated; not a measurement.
{"formula": "Rb2PdI2Cl2", "space_group": "Pmm2", "property": "effective masses", "method": {"name": "r²SCAN+rVV10 without spin–orbit coupling or phonons, as the bare bands' conductivity masses, averaged over each edge's carriers at 300 K", "program": "The DFT code and BoltzTraP2 26.3.1", "known_error": "In our tests against HSE06 with spin–orbit coupling, r²SCAN's mean masses were 8% off for the electrons of 12 semiconductors and 13% off for the holes of nine, which were mostly too light."}, "notes": ["A carrier's mass is the harmonic mean over directions.", "The distance to the next band is the least at one k-point, among the states within 0.1 eV of the edge.", "Spin–orbit coupling on its heavy atoms can change the masses markedly.", "Coordinates of k are in the reciprocal axes of the conventional cell.", "The remaining notes are on the crystal's structure and ground state.", "In our tests on compounds of Rh, Ir, Pd, Pt or Au with oxygen or a halogen, the gap in r²SCAN+rVV10 was typically 30 to 50% narrower than HSE06's, which may itself be too wide."], "caution": "Some of these results are doubtful; see the notes after them.", "values": {"electron_mass_mₑ": 0.8, "electron_masses_by_direction_mₑ": {"along b": 0.5, "along c": 0.65, "along a": 6.1}, "electron_density_of_states_mass_mₑ": 1.2, "effective_density_of_conduction_states_at_300_K_per_cm3": 3.2e+19, "conduction_bottom_at": "zone-boundary point k = (0, 0.5, 0.5)", "distance_to_the_next_conduction_band_eV": 4.06, "hole_mass_mₑ": 2.2, "hole_masses_by_direction_mₑ": {"along a": 0.88, "along b": 5.3, "along c": 18}, "hole_density_of_states_mass_mₑ": 3.6, "effective_density_of_valence_states_at_300_K_per_cm3": 1.7e+20, "valence_top_at": "zone-boundary point k = (0, 0, 0.5)", "distance_to_the_next_valence_band_eV": 0.03}, "structure": {"cell": {"a": 4.457, "b": 7.651, "c": 7.627}, "sites": [["Rb", "1a", 0, 0, 0], ["Rb", "1b", 0, 0.5, 0.3987], ["Pd", "1c", 0.5, 0, 0.4517], ["I", "2h", 0.5, 0.2394, 0.6916], ["Cl", "2h", 0.5, 0.2198, 0.2311]], "relaxed_in": "r²SCAN+rVV10", "starting_structure": "a calculated one from the Open Quantum Materials Database"}, "ground_state": {"method": "r²SCAN+rVV10", "program": "dft", "energy_above_hull_meV_per_atom": 53, "magnetic_order": "none"}, "notes_on_the_results": {"notes": ["HSE06 puts the valence top at zone-boundary point k = (0.5, 0, 0), so the holes' masses may differ from these.", "With spin–orbit coupling the valence top is at Γ, so the holes' masses may differ from these."]}, "run_times": {"this_property": ["r²SCAN+rVV10 single point with band energies, 2 runs (7 atoms, 45 k-points): 12 s (bands at 26 k-points) and 14 s (bands at 48 k-points) on 4 vCPUs (Intel Xeon).", "r²SCAN+rVV10 single point with band energies, 4 runs (7 atoms, 45 k-points): from 11 s (bands at 246 k-points) to 16 s (bands at 245 k-points) on 16 vCPUs (Intel Xeon), summing to 57 s.", "BoltzTraP2, band interpolation and Boltzmann transport (7 atoms, 4 bands, 525 irreducible k-points): 12 s on 4 vCPUs (AMD EPYC).", "Together these used 18 vCPU-minutes."]}}